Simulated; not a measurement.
{"formula": "CaAl4O7", "space_group": "C2/c", "property": "point defect", "of": {"defect": "interstitial H"}, "method": {"name": "DD-RSH-CAM supercell at one k-point, with the atoms held where r²SCAN left them after a search in PBEsol, and corrected for its size", "program": "VASP 6.6.1, with our DFT code for the band gap and the permittivities, and pydefect 0.10.1 for the correction", "known_error": "Hydrogen's levels were 0.13 eV from measured ones on average in eight semiconductors, though in wide gaps it came out deep where a shallow state is also seen."}, "notes": ["Charges from +1 to −1 were calculated, in a supercell of 96 atoms whose images lie 10.4 Å apart. There, at one mean-value k-point, away from Γ, VASP relaxed eleven defect structures with PBEsol, and then, with r²SCAN, the best at each charge that the defect held. A relaxation stops, often at its first step in the second functional, once it is predicted to gain under 4 meV more in the first or 8 meV in the second, and that gain is counted. One that runs out of steps may have up to 50 meV left. The size correction (after Kumagai and Oba) uses a static permittivity of 6.2 to 13.5 by axis.", "Only its likeliest places were calculated, so a lower one may have been missed. Only the nearest neighbours are listed, so longer bonds may be left out.", "In our tests on nine oxides of Zn, Cd or main-group metals, DD-RSH-CAM's gap was always wider than the measured one, by 0.7 eV on average. So this gap may be too wide, and levels may lie nearer one edge or both than is given.", "The remaining notes are on the crystal's structure and ground state.", "The gap in r²SCAN is typically 20 to 30% too narrow, by our tests."], "values": {"host_band_gap_eV": 8.29, "stable_charges": [1, -1], "transition_levels": [{"charges": "+1/-1", "above_valence_band_eV": 5.83, "below_conduction_band_eV": 2.45}]}, "structure": {"cell": {"a": 12.855, "b": 8.876, "c": 5.449, "beta": 106.51}, "sites": [["Ca", "4e", 0, 0.1937, 0.25], ["Al", "8f", 0.1204, 0.4405, 0.7442], ["Al", "8f", 0.1632, 0.0861, 0.8038], ["O", "4e", 0, 0.4681, 0.25], ["O", "8f", 0.1152, 0.0532, 0.0689], ["O", "8f", 0.1185, 0.2549, 0.6489], ["O", "8f", 0.1929, 0.4436, 0.0808]], "relaxed_in": "r²SCAN", "starting_structure": "a measured one from the Crystallography Open Database"}, "ground_state": {"method": "r²SCAN", "program": "our DFT code", "energy_above_hull_meV_per_atom": 3, "magnetic_order": "none"}, "notes_on_the_results": {"notes": ["VASP then ran DD-RSH-CAM on three of the defect's structures and on the perfect cell, with the atoms held. Those are the states that were stable in r²SCAN or might become so, and the hybrid hasn't tested any other charge. The valence-band top is the perfect cell's highest level, moved by r²SCAN's step from its k-point to the true top, and the gap of 8.3 eV is DD-RSH-CAM's by our DFT code. DD-RSH-CAM's share of exact exchange falls from 100% at short range to 37% at long range, which is the inverse of the crystal's electronic permittivity, and is half way between at 0.3 Å.", "As the Fermi level rises through the gap, the defect's charge goes from +1 to −1. (+1/−1) lies 5.83 eV above the valence-band top and 2.45 eV below the conduction-band bottom. It takes more than one electron at once (negative U), and there the charge 0 lies 0.83 eV higher.", "Counting from the valence-band top, the study from r²SCAN's energies, in HSE06's gap of 5.8 eV, has (+1/−1) at 3.96 eV. That puts (+1/−1) 1.87 eV below HSE06's conduction-band bottom.", "At a charge of +1, it has 1 O at 0.98 Å. At a charge of −1, it has 2 Al at 1.75 to 1.79 Å."]}, "run_times": {"this_property": ["Our DFT code, r²SCAN DFPT permittivity and Born charges with their ground state (24 atoms, 36 k-points, further k-points of its own for the field's response): 15 s on 16 vCPUs (AMD EPYC).", "Our DFT code, RPA@r²SCAN dielectric matrix at one q-point with its ground state (24 atoms, 2 k-points, 1,243 empty bands, 150 eV screening cutoff): 21 s on 16 vCPUs (AMD EPYC).", "Our DFT code, DD-RSH-CAM single point (24 atoms, 30 k-points): 73 s on 16 vCPUs (AMD EPYC).", "Our DFT code, r²SCAN single point (24 atoms, 36 k-points): 13 s on 4 vCPUs (AMD EPYC).", "Our DFT code, HSE06 single point (24 atoms, 30 k-points): 58 s on 16 vCPUs (AMD EPYC).", "Our DFT code, r²SCAN single point with band energies (24 atoms, 60 k-points, bands at 4 k-points): 16 s on 4 vCPUs (AMD EPYC).", "Our DFT code, r²SCAN DFPT Γ-point phonons, permittivity and Born charges with their ground state (24 atoms, 36 k-points, further k-points of its own for the field's response): 36 s on 16 vCPUs (AMD EPYC).", "pydefect, finite-size charge corrections, 13 runs: 2 to 3 s each on 4 vCPUs (AMD EPYC), summing to 30 s.", "Its runs, timed or not, include those on the perfect crystal, and the semilocal search for the defect's structures."]}}